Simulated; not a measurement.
{"formula": "CrMnPtGa", "space_group": "F-43m", "property": "relaxed structure and formation energy", "method": {"name": "r²SCAN", "program": "dft", "known_error": "On magnetic metals in our tests, it missed measured formation enthalpies by 0.08 eV per atom and volumes by 2% on average. Its competing phases and elements may have used any of our builds. Put on one zero, their energies agreed within 0.13 meV per atom in nine of ten, but about one magnetic run in fifty ended in another state."}, "notes": ["A learned potential took the relaxation's first steps, and DFT finished it. No distortion of lower symmetry was looked for, except any that an order of spins or orbitals brings, so the crystal may be unstable against one.", "The values with spin–orbit coupling rest on a further run, with no atom moved and the spins started along c. All the others leave it out.", "The hull is built from a list of measured and predicted phases of these elements, in the same method. Most of those were relaxed by a learned potential and then loosely by DFT, which in a few left the potential's cell as it was.", "In our tests the cohesive energies of 22 transition metals missed by 0.4 eV per atom on average, and a compound carries its elements' errors in proportion.", "The states at the Fermi level are averaged over about 0.1 eV.", "Our list of phases has no other structure of this formula, so none was compared.", "r²SCAN puts the magnetic metals Cr, Fe and Co too low in energy beside many of their compounds, so one that has been made can seem unstable, most of all where that element is among its competing phases. In our tests, the formation energies of CoSb, Co₂P, Zr₂Co, HfCo₂, FeGe, FeSi and Cr₃Si lay about 0.1 to 0.2 eV per atom above measured ones, but those of Pt's alloys with Cr or Fe (CrPt₃, FePt, FePt₃ and Fe₃Pt) lay about as far below.", "r²SCAN can give a metal moments that are too large, or that the real one lacks, and can choose the wrong order."], "values": {"formation_energy_eV_per_atom": -0.448, "energy_above_hull_meV_per_atom": 45, "cohesive_energy_eV_per_atom": 4.26, "band_gap_eV": 0.0, "states_at_fermi_level_per_eV_per_atom": 0.74, "unenhanced_sommerfeld_coefficient_mJ_per_K2_per_mol_of_atoms": 1.74, "density_g_per_cm3": 10.71, "volume_Å3_per_atom": 14.41, "magnetic_order": "ferrimagnetic", "kind_of_order_is_decided_in_this_method": true, "net_moment_μB_per_formula_unit": 0.97, "formation_energy_with_spin_orbit_eV_per_atom": -0.441, "band_gap_with_spin_orbit_eV": 0.0, "states_at_fermi_level_with_spin_orbit_per_eV_per_atom": 0.7, "dimensions_of_bonding": 3, "is_polar": false, "nearest_neighbours_Å": {"Cr–Ga": 2.66, "Cr–Mn": 2.66, "Mn–Pt": 2.66}, "neighbours": {"Cr": "4 Mn at 2.66 Å, 4 Ga at 2.66 Å and 6 Pt at 3.07 Å", "Mn": "4 Cr at 2.66 Å, 4 Pt at 2.66 Å and 6 Ga at 3.07 Å", "Pt": "4 Mn at 2.66 Å, 4 Ga at 2.66 Å and 6 Cr at 3.07 Å", "Ga": "4 Cr at 2.66 Å, 4 Pt at 2.66 Å and 6 Mn at 3.07 Å"}, "lowest_mixture_of_other_formulas": [{"formula": "MnPtGa", "space_group": "P6_3/mmc", "share_of_atoms": 0.75, "formation_energy_eV_per_atom": -0.656, "structure_is_from": "the Materials Project"}, {"formula": "Cr", "share_of_atoms": 0.25}], "energy_above_that_mixture_meV_per_atom": 45}, "structure": {"cell": {"a": 6.132}, "sites": [["Cr", "4a", 0, 0, 0], ["Mn", "4c", 0.25, 0.25, 0.25], ["Pt", "4b", 0.5, 0.5, 0.5], ["Ga", "4d", 0.75, 0.75, 0.75]], "relaxed_in": "r²SCAN", "before_relaxation": {"source": "a calculated one from the Alexandria database", "space_group": "F-43m", "cell": {"a": 6.077}, "sites": [["Cr", "4a", 0, 0, 0], ["Mn", "4c", 0.25, 0.25, 0.25], ["Pt", "4b", 0.5, 0.5, 0.5], ["Ga", "4d", 0.75, 0.75, 0.75]]}}, "notes_on_the_results": {"notes": ["The formation energy is relative to antiferromagnetic bcc Cr, antiferromagnetic δ-Mn (lower in r²SCAN than its usual form), fcc Pt and α-Ga."]}, "run_times": {"relaxation_and_ground_state": ["The learned potential PET-OMat, first guess at the structure, which DFT may not use (4 atoms): 10 s on 4 vCPUs (AMD EPYC).", "r²SCAN single point, 7 runs (spin-polarised): from 5 s (4 atoms, 6×6×6 k-mesh) to 27 s (8 atoms, 512 k-points, light settings) on 4 vCPUs (AMD EPYC), summing to 82 s.", "r²SCAN single point, 2 runs (16 atoms, 256 k-points, spin-polarised, light settings): 12 to 17 s each on 16 vCPUs (AMD EPYC).", "r²SCAN relaxation, 2 runs (4 atoms, 9×9×9 k-mesh, spin-polarised, 5 steps): 12 to 17 s each on 4 vCPUs (AMD EPYC).", "r²SCAN relaxation, 4 runs (spin-polarised): from 7 s (4 atoms, 15×15×15 k-mesh, 4 steps) to 16 s (8 atoms, 392 k-points, 6 steps) on 16 vCPUs (AMD EPYC), summing to 47 s.", "r²SCAN single point with band energies (4 atoms, 15×15×15 k-mesh, bands at 132 k-points, spin-polarised): 24 s on 4 vCPUs (AMD EPYC).", "r²SCAN single point with density of states (4 atoms, 13×13×13 k-mesh, spin-polarised): 20 s on 4 vCPUs (AMD EPYC).", "r²SCAN+SOC single point with density of states (4 atoms, 13×13×13 k-mesh): 22 s on 16 vCPUs (AMD EPYC).", "Together these used 37 vCPU-minutes."]}}